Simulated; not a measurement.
{"formula": "CaMgNi4", "space_group": "F-43m", "property": "magnetic ordering temperature, exchange couplings and magnons", "method": {"name": "r²SCAN linear response, with a classical Monte Carlo", "program": "The DFT code and UppASD 6.0.2"}, "notes": ["The spins are turned slightly, with all the electrons free to relax, and the energy is mapped on E = −Σ J e·e over pairs of unit vectors, so a positive J favours parallel spins.", "The Curie–Weiss temperature is much rougher than an ordering temperature, and can have the wrong sign where couplings compete.", "A coupling's neighbours are the number of such pairs that an atom of its first site has, on average."], "caution": "Some of these results are doubtful; see the notes after them.", "structure": {"cell": {"a": 6.946}, "sites": [["Ca", "4a", 0, 0, 0], ["Mg", "4c", 0.25, 0.25, 0.25], ["Ni", "16e", 0.6242, 0.6242, 0.6242]], "relaxed_in": "r²SCAN", "starting_structure": "a calculated one from the Materials Project"}, "values": {"curie_temperature_K": 186, "mean_field_temperature_K": 229, "curie_weiss_temperature_K": 229, "model_keeps_the_order": true, "magnon_bandwidth_meV": 496, "spin_wave_stiffness_meV_Å2": 579, "exchange_stiffness_pJ_per_m": 3.9, "mean_spins_with_what_they_induce_μB": {"Ni": 0.35}, "chief_couplings": [{"pair": "Ni–Ni", "distance_Å": 2.44, "neighbours": 3, "J_meV": 6.01}, {"pair": "Ni–Ni", "distance_Å": 2.47, "neighbours": 3, "J_meV": 6.87}, {"pair": "Ni–Ni", "distance_Å": 4.25, "neighbours": 12, "J_meV": 1.45}, {"pair": "Ni–Ni", "distance_Å": 4.91, "neighbours": 6, "J_meV": -1.16}, {"pair": "Ni–Ni", "distance_Å": 4.91, "neighbours": 6, "J_meV": 0.04}, {"pair": "Ni–Ni", "distance_Å": 6.49, "neighbours": 12, "J_meV": 0.6}, {"pair": "Ni–Ni", "distance_Å": 6.51, "neighbours": 12, "J_meV": 0.39}, {"pair": "Ni–Ni", "distance_Å": 7.37, "neighbours": 3, "J_meV": -0.43}, {"pair": "Ni–Ni", "distance_Å": 7.37, "neighbours": 3, "J_meV": -0.29}, {"pair": "Ni–Ni", "distance_Å": 7.37, "neighbours": 12, "J_meV": 0.14}]}, "ground_state": {"method": "r²SCAN", "program": "dft", "energy_above_hull_meV_per_atom": 7, "magnetic_order": "ferromagnetic"}, "notes_on_the_results": {"notes": ["In this calculation it is a metal.", "All of one atom's couplings add up to: Ni +59.1 meV. The model fades them out between 12 and 24 Å, and each sum is of the faded ones, though the chief couplings are given whole.", "In the model this order is stable against every small turn, so no spiral, canting or other order lies lower.", "Moments this small change their size as they turn, which the model leaves out, so the temperatures may be wrong by a factor of two or more.", "The magnons are from linear spin-wave theory without anisotropy. The higher magnons would be broadened by the electrons' spin flips. The model holds these small moments at a fixed size, so its magnons may be far off.", "The response is on a k-mesh of 1,024 points, with a smearing of 0.1 eV.", "A metal's distant couplings converge slowly. In our test on 142 metals of up to 16 atoms, by the force theorem, a k-mesh 1.5 times as fine, with the couplings faded out by 36 Å, changed the mean-field temperature by a median 1%. It changed those stiffnesses and magnon speeds that we would give as values by a median 3%, and one in ten by over 14%, and it reversed the order's stability against small turns in 9 of the metals.", "The remaining notes are on the crystal's structure and ground state.", "DFT often gives a metal weak moments that the real one lacks, so this one's may not be real."]}, "run_times": {"this_property": ["r²SCAN single point (6 atoms, 6×6×6 k-mesh, spin-polarised, light settings): 8 s on 4 vCPUs (AMD EPYC).", "r²SCAN single point with exchange couplings (6 atoms, 1,024 k-points, spin-polarised): 19 min on 4 vCPUs (Intel Xeon).", "UppASD, classical Heisenberg Monte Carlo temperature scan with the model's ground state and spin waves (4 spins and 5,464 couplings per cell, supercells of some thousands of spins): 8.3 min on 4 vCPUs (AMD EPYC).", "Together these used 1.8 vCPU-hours."]}}